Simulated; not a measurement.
{"formula": "CuAlSe2", "space_group": "P-4m2", "property": "barrier to an ion's migration", "of": {"ion": "Cu", "charge": 1, "mechanism": "vacancy", "path": "the easiest that leads in all three directions"}, "method": {"name": "r²SCAN+rVV10 in a supercell, on paths from nudged elastic bands in the learned potential PET-MAD", "program": "The DFT code, with UPET 0.3.1 and ASE 3.30 for the paths", "known_error": "For vacancies of singly charged cations in eleven crystals in our tests, plain r²SCAN missed measured barriers by 0.1 eV on average, and at worst by 0.3 eV."}, "notes": ["The barrier is the least energy, above the lowest form of one isolated vacancy, at which the hops that were found join into one network in three directions. The energy to make the vacancy, its binding to other defects, and zero-point motion are left out.", "The supercell has 64 atoms and repeats every 11.4 Å, with the crystal's lattice held. The vacancy is made by removing Cu⁺, against a uniform background charge, so no polaron goes with it.", "The potential's own figures, the neighbours at the saddle and the size corrections come from structures that the learned potential PET-MAD relaxed and DFT didn't. The potential was trained on r²SCAN, and has no notion of charge.", "Each energy has its own size correction, for the strain between the defect and its periodic copies, which the potential finds in a cell of 256 atoms.", "The search follows a limited number of forms and hops, and can miss a lower path.", "Fixed settings of the search for hops, unless a run says otherwise: BFGS relaxes the defect's forms to 0.015 eV/Å or for 150 steps, whichever comes first. Each hop is first relaxed halfway along, in up to 5 of the roomiest ways past the atoms in between. Only hops that may bear on a barrier, and a few more, get a band, by one of those ways. Another way gets one only if its middle lies below that band's top, so a lower way can be missed. A band starts with 5 to 9 images between its ends, and has springs of 1 eV/Å² and the improved tangent. FIRE moves it to 0.3 eV/Å or for 25 steps, and then, with its top image climbing and looser limits for the others, to 0.04 eV/Å or for 80 steps. A band that passes a resting place is split there. A top image that hasn't settled is then moved on its own, by BFGS. A hop is given up if its ends relax to other places, if over 0.12 eV/Å is left on its top image, or if an atom jumps over 2.2 Å between images. In a larger cell BFGS relaxes each form and saddle to 0.01 eV/Å or for 110 steps, with a saddle kept from moving along its unstable mode, or along its band if none is found. It counts as lost there if its fastest atom's distance to one of its 4 nearest neighbours changes by over 0.3 Å. Any band still running 120 minutes into the search is stopped, and so is any relaxation at 180 minutes.", "Fixed settings of the denser bands in PET-MAD: up to 12 hops that still have no saddle, and may decide the easiest path or the barrier that was asked for, get such bands from two starts, and keep the lower. Those have 7 to 35 images between their ends, whatever number the run has set, and springs of 5 eV/Å². FIRE moves them whole for up to 250 steps, and only then do their top images climb, by BFGS. They are given up 220 minutes into the search, and in this potential the search's other two limits on time are 180 minutes longer than usual.", "Fixed settings of DFT's correction of a hop: it takes up to 10 quasi-Newton steps, which start from the potential's force constants and move no atom over 0.2 Å. They end once the next is predicted to change the energy by under 0.02 eV, or 0.06 after the last that is allowed, and that change is added. A saddle whose first forces reach 0.15 eV/Å (rms) is also tested by a step off it, if any step is left.", "The remaining notes are on the crystal's structure and ground state.", "r²SCAN+rVV10 puts Cu's and Ag's filled d levels too high, so such a compound's gap is typically 0.6 to 1.1 eV too narrow, and can close."], "caution": "Some of these results are doubtful; see the notes after them.", "structure": {"cell": {"a": 3.868, "c": 5.691}, "sites": [["Cu", "1a", 0, 0, 0], ["Al", "1b", 0.5, 0.5, 0], ["Se", "2g", 0, 0.5, 0.2667]], "relaxed_in": "r²SCAN+rVV10", "starting_structure": "a calculated one from the Alexandria database"}, "values": {"barrier_in_all_three_directions_eV": 0.79, "hops_calculated_in_DFT": [{"between": "two Cu sites", "length_Å": 5.69, "direction": "along c", "saddle_above_the_lowest_form_eV": 0.62}, {"between": "two Cu sites", "length_Å": 3.87, "direction": "along a", "saddle_above_the_lowest_form_eV": 0.79}], "neighbours_of_the_moving_ion": {"at_the_limiting_saddle": "5 Se at 2.47 to 2.68 Å and 2 Al at 2.67 Å", "nearest_other_atom_there": "Se at 3.45 Å", "nearest_Se_there_had_they_not_moved": "2.36 to 2.78 Å", "nearest_Se_when_it_is_on_its_lattice_site": "4 at 2.46 Å"}, "size_correction_in_the_barrier_eV": 0.01, "by_the_learned_potential_alone": {"barrier_in_all_three_directions_eV": 0.93, "energies_along_the_limiting_hop_without_size_correction_eV": [0.0, 0.25, 0.86, 0.68, 0.92, 0.92, 0.92, 0.72, 0.82, 0.23, 0.0], "limiting_hop_bows_by_Å": 2.5}}, "ground_state": {"method": "r²SCAN+rVV10", "program": "dft", "energy_above_hull_meV_per_atom": 100, "magnetic_order": "none"}, "notes_on_the_results": {"notes": ["The path passes a resting place that DFT didn't calculate, and that the potential, on a structure that it alone relaxed, puts within 0.12 eV of the lowest form. If DFT had it lower than that form, the barrier would be higher by the difference. For the vacancy and the saddle, DFT's energy is that of a structure which the potential relaxed and DFT didn't, since DFT's forces on it were already small. As the potential relaxes it, the path of the 0.79 eV hop bows 2.5 Å, so there may be other ways between its ends, which weren't followed.", "In the potential, and before any correction for the cell's size, the limiting hop has a resting place on the way, 0.24 eV below the saddle.", "On the potential's vacancy and saddle, r²SCAN+rVV10 found forces of 0.04 eV/Å (rms), for which the change from relaxing, under 0.02 eV, was only estimated.", "Of 3 candidate hops, the potential has a finished band for each. With no correction for the cell's size, it has the limiting hop's top at 0.92 eV. The lowest hop that this calculation left to the potential is one of 5.47 Å along ⟨110⟩, with its top at 1.10 eV by a path that bows 2.8 Å.", "The limiting hop has another hump, at 0.86 eV in the potential, which DFT didn't calculate, so the barrier may be higher.", "The easiest path, which crosses the crystal along c, takes 0.62 eV, by a calculation that rests partly on structures which only the potential relaxed. The search tries no hop longer than 6.3 Å, and the 0.62 eV hop is nearly that long, so it may have missed a lower path.", "To the potential this lattice is squeezed, with a mean pressure of 0.8 GPa, which can shift its own values.", "In the supercell the potential has 0.65 eV for the saddle that limits its own easiest path, and on the same structures, with no atom moved, a second potential, PET-OMat, has 0.55 eV.", "The remaining notes are on the crystal's structure and ground state.", "The crystal lies 100 meV per atom above another structure of this formula, a measured one (COD 1542202) in space group I-42d."]}, "run_times": {"this_property": ["The learned potential PET-MAD, relaxations and nudged elastic bands for a vacancy's hops, then single points of the smaller cell in PET-OMat (63 atoms, at least 3 paths, minima and saddles relaxed again with 255 atoms): 5.2 min on 16 vCPUs (AMD EPYC).", "The learned potential PET-MAD, finite-difference Hessian to precondition DFT's steps, 3 runs (63 atoms): 46 to 48 s each on 4 vCPUs (AMD EPYC), summing to 2.4 min.", "r²SCAN+rVV10 single point, 4 runs (63 atoms, 1 k-point, charged cell): 34 to 63 s each on 4 vCPUs (Intel Xeon), summing to 3.3 min.", "Together these used 1.8 vCPU-hours."]}}